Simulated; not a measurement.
{"formula": "Sr2ZnUS5", "space_group": "Cmc2_1", "property": "band gap", "method": {"name": "HSE06, without phonons or spin–orbit coupling", "program": "dft", "known_error": "We have no test on such magnets, and in our tests on four magnetic dioxides of actinides HSE06 missed the measured gap by 0.3 eV on average."}, "notes": ["Whether the gap is direct is judged in the zone of the magnetic cell, which is twice as large as the crystal's primitive cell and folds its bands.", "HSE06 with spin–orbit coupling isn't set up here for magnets.", "Spin–orbit coupling, which is left out, splits a partly filled f shell, and may change this gap markedly.", "The remaining notes are on the crystal's structure and ground state.", "A partly filled 5f shell has several states in r²SCAN, and a calculation can end in one that is up to 0.1 eV per atom above the lowest, with another gap and another ranking of the magnetic orders.", "The ground state's moments on uranium are the spins alone, without the orbital moments that spin–orbit coupling brings. The real moments on uranium, and their order, may be quite different, or they may vanish.", "r²SCAN puts the filled 5f levels of uranium too high and the empty ones too low, so the real gap may be much wider than r²SCAN's.", "r²SCAN can choose the wrong magnetic order, or give one to a crystal that really has none."], "caution": "The crystal's structure or ground state is in some doubt; see the notes after the results.", "structure": {"cell": {"a": 4.042, "b": 17.347, "c": 12.416}, "sites": [["Sr", "4a", 0, 0.108, 0], ["Sr", "4a", 0, 0.1222, 0.3624], ["Zn", "4a", 0, 0.4459, 0.2488], ["U", "4a", 0, 0.2042, 0.664], ["S", "4a", 0, 0.0489, 0.6489], ["S", "4a", 0, 0.2911, 0.0173], ["S", "4a", 0, 0.3094, 0.3131], ["S", "4a", 0, 0.356, 0.6776], ["S", "4a", 0, 0.4976, 0.9119]], "relaxed_in": "r²SCAN", "starting_structure": "a calculated one from the Alexandria database"}, "values": {"band_gap_eV": 2.21, "gap_type": "direct", "least_direct_gap_eV": 2.21, "band_gap_with_spin_orbit_eV": null}, "ground_state": {"method": "r²SCAN", "program": "dft", "energy_above_hull_meV_per_atom": 28, "band_gap_eV": 0.52, "magnetic_order": "antiferromagnetic", "kind_of_order_is_decided_in_this_method": false}, "notes_on_the_results": {"notes": ["HSE06 was started in more than one way, since it can stay in whichever state of an open shell it begins with.", "The run that is given began from a filling of the orbitals that a search in PBEsol+U had found, with a U on the d or f orbitals in its semilocal first stage alone.", "It ends 0.4 meV per atom below the state that HSE06 reaches from r²SCAN's moments alone, on the same structure.", "Its run allowed the orbitals less symmetry than the structure, which wasn't relaxed in that state.", "If they have broken that symmetry, a distortion would probably widen the gap, and an edge may lie at only some of the k-points that the structure makes equivalent.", "Another state of the electrons lies only 0.4 meV per atom above this one in HSE06, and has a gap of about 2.0 eV, so the result hangs on a very small difference in energy.", "The remaining notes are on the crystal's structure and ground state.", "The magnetic order is undecided, since the lowest states are too close to rank with confidence."]}, "run_times": {"this_property": ["HSE06 single point with band energies, 2 runs (36 atoms, 10 k-points, bands at 6 k-points, spin-polarised): 18 to 34 min each on 32 vCPUs (AMD EPYC).", "PBEsol+U single point, 2 runs (36 atoms, 4 k-points, spin-polarised): 29 s to 2.5 min each on 4 vCPUs (AMD EPYC).", "PBEsol+U single point (36 atoms, 4 k-points, spin-polarised): 3.0 min on 16 vCPUs (Intel Xeon).", "PBEsol+U search for the lowest filling of the orbitals (36 atoms, 4 k-points, spin-polarised, light settings): 12 min on 4 vCPUs (AMD EPYC).", "Together these used 30 vCPU-hours."]}}